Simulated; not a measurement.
{"formula": "CdUO4", "space_group": "Cmmm", "property": "electric field gradients and quadrupole couplings", "method": {"name": "r²SCAN", "program": "dft", "known_error": "In our tests on 74 crystals, 83 quadrupole couplings of various elements lay typically 10% from the measured ones, and within 25% four times in five, though small ones can be far off."}, "notes": ["The gradients are for atoms at rest. Vzz is the tensor's principal value of largest size. A coupling is the size of eQVzz/h, for the isotope's tabulated quadrupole moment Q (Stone, IAEA, INDC(NDS)-0833, 2021). A site's number counts its element's sites in the structure's order. The gradients are calculated with harder PAW data than usual, which can change the gradients at elements other than U by about a tenth.", "Spin–orbit coupling is left out, which can move the gradients at and beside U. In our tests it moved some heavy elements' by next to nothing, and Bi's in Bi₂Se₃ by over half.", "The remaining notes are on the crystal's structure and ground state.", "Where empty 5f levels set the gap, that in r²SCAN can be far narrower than a hybrid functional's, and we haven't tested it against measurement.", "With spin–orbit coupling a gap in r²SCAN is usually too narrow, so it needn't be nearer the real one than the gap without."], "caution": "Some of these results are doubtful; see the notes after them.", "structure": {"cell": {"a": 6.871, "b": 7.059, "c": 3.526}, "sites": [["Cd", "2a", 0, 0, 0], ["U", "2c", 0.5, 0, 0.5], ["O", "4h", 0.217, 0, 0.5], ["O", "4i", 0, 0.32, 0]], "relaxed_in": "r²SCAN", "starting_structure": "a measured one from the Crystallography Open Database"}, "values": {"sites": {"Cd": {"Vzz_1e21_V_per_m2": 4.08, "asymmetry": 0.89}, "U": {"Vzz_1e21_V_per_m2": -75.8, "asymmetry": 0.51, "Vzz_axis": "along c"}, "O1": {"Vzz_1e21_V_per_m2": -2.55, "asymmetry": 0.97, "isotope": "17O", "quadrupole_coupling_size_MHz": 1.58, "highest_NQR_line_MHz": 0.42}, "O2": {"Vzz_1e21_V_per_m2": -4.6, "asymmetry": 0.59, "isotope": "17O", "quadrupole_coupling_size_MHz": 2.85, "highest_NQR_line_MHz": 0.807}}}, "ground_state": {"method": "r²SCAN", "program": "dft", "energy_above_hull_meV_per_atom": 0, "magnetic_order": "none"}, "notes_on_the_results": {"notes": ["Where the asymmetry is near 1, Vzz's sign and axis say little."]}, "run_times": {"this_property": ["r²SCAN single point with electric field gradients (6 atoms, 448 k-points, 800 eV cutoff): 24 s on 4 vCPUs (AMD EPYC)."]}}